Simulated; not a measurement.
{"formula": "Cs3Bi2NpS6", "space_group": "C2/m", "property": "altermagnetism and spin splitting", "method": {"name": "r²SCAN+rVV10", "program": "dft", "known_error": "Its classing of a given order agreed with a second analysis for all 137 antiferromagnets in our tests, so it is as sure as the calculated order and structure."}, "notes": ["These values belong to the calculated collinear order, which may well not be the real one, and another order would have others.", "The values leave out spin–orbit coupling.", "The remaining notes are on the crystal's structure and ground state.", "A partly filled 5f shell has several states in r²SCAN, and a calculation can end in one that is up to 0.1 eV per atom above the lowest, with another gap and another ranking of the magnetic orders.", "The moments on neptunium are the spins alone, without the orbital moment, which opposes the spin and is usually as large or larger. The real moments on neptunium, and their order, may be quite different, or they may vanish.", "r²SCAN puts the filled 5f levels of neptunium too high and the empty ones too low, so the real gap may be much wider than r²SCAN's.", "The ground state's two gaps alone don't show whether spin–orbit coupling has inverted the bands.", "With spin–orbit coupling a gap in r²SCAN+rVV10 is usually too narrow, unless the bands are inverted, so it needn't be nearer the real one than the gap without.", "r²SCAN+rVV10 can choose the wrong magnetic order, or give one to a crystal that really has none."], "values": {"is_altermagnet": false, "largest_spin_moment_within_a_sphere_μB": 3.66}, "structure": {"cell": {"a": 7.223, "b": 12.509, "c": 8.389, "beta": 106.67}, "sites": [["Cs", "2a", 0, 0, 0], ["Cs", "4g", 0, 0.3324, 0], ["Bi", "4h", 0, 0.1665, 0.5], ["Np", "2d", 0, 0.5, 0.5], ["S", "4i", 0.2316, 0, 0.6902], ["S", "8j", 0.2292, 0.3342, 0.6899]], "relaxed_in": "r²SCAN+rVV10", "starting_structure": "a calculated one from the Alexandria database"}, "ground_state": {"method": "r²SCAN+rVV10", "program": "dft", "energy_above_hull_meV_per_atom": 0, "magnetic_order": "antiferromagnetic"}, "notes_on_the_results": {"notes": ["In the calculated order, spins are opposed in 2/3 of the Np–Np pairs at 7.22 Å and in all at 8.39 Å. The real crystal's pattern can be another.", "It isn't an altermagnet, since a translation takes one spin's atoms to the other's, which makes the two spins' bands the same at every k-point. None of the orders that were searched is one."]}}